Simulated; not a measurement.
{"formula": "LiVCl4", "space_group": "P-1", "property": "refractive index and optical absorption", "method": {"name": "r²SCAN+U+rVV10 by independent particles, moved to HSE06's gap, without excitons, local fields, phonons or spin–orbit coupling", "program": "dft", "known_error": "We have no test on magnets, and in our tests on 54 other crystals with direct gaps over 1.2 eV, it missed the refractive index measured below the gap by 3% on average."}, "notes": ["In a magnet one shift for all transitions is crude, and those within an ion's own shell, which colour many such crystals, are missing. Local fields would lower the index and the absorption most for light polarised perpendicular to its layers. In our tests on four layered semiconductors, that index less the one within the layers was 0.2 to 0.6 too high, so a large birefringence may be half the real one, and a small one many times too small or of the wrong sign.", "The onsets share the error of HSE06's gap. In our tests on 44 magnetic insulators of 3d metals, HSE06 missed the measured gap, mostly an edge of absorption, by 0.7 eV on average, and was usually too wide.", "The remaining notes are on the crystal's structure and ground state.", "The crystal's structure is within 0.1 Å of space group C2/m.", "In our tests on five chlorides and bromides, the gap in r²SCAN with a U was up to 1.5 eV too narrow.", "r²SCAN+U+rVV10 can choose the wrong magnetic order, or give one to a crystal that really has none.", "With a U, an order of the d orbitals can distort a crystal far more than it really does."], "caution": "Some of these results are doubtful; see the notes after them.", "values": {"refractive_index_at_long_wavelengths": 1.89, "electronic_permittivity": 3.59, "refractive_index_at_589_nm": 1.95, "refractive_index_at_589_nm_by_polarisation": {"at 62° from a": 1.84, "at 28° from a": 1.95, "at 28° from b": 2.07}, "birefringence_at_long_wavelengths": 0.178, "birefringence_at_589_nm": 0.229, "abbe_number": null, "onset_of_direct_absorption_at_1_per_μm_eV": 2.8, "onset_above_band_gap_eV": 0.08, "onset_of_direct_absorption_at_10_per_μm_eV": 3.73, "direct_absorption_at_589_nm_per_μm": 0, "efficiency_of_an_ideal_solar_cell_0.5_μm_thick_by_direct_absorption_percent": 4.7}, "structure": {"cell": {"a": 3.543, "b": 6.184, "c": 6.704, "alpha": 62.83, "beta": 75.11, "gamma": 89.81}, "sites": [["Li", "1a", 0, 0, 0], ["V", "1e", 0.5, 0.5, 0], ["Cl", "2i", 0.1246, 0.7707, 0.7583], ["Cl", "2i", 0.3928, 0.7019, 0.2263]], "relaxed_in": "r²SCAN+U+rVV10 (U = 1 eV on V)", "starting_structure": "a calculated one from the Alexandria database"}, "ground_state": {"method": "r²SCAN+U+rVV10", "program": "dft", "energy_above_hull_meV_per_atom": 10, "magnetic_order": "antiferromagnetic"}, "notes_on_the_results": {"notes": ["Every transition is moved up by 1.34 eV, which makes the least direct gap 2.73 eV, as in HSE06. That is also its band gap, to within 0.02 eV.", "The transition across r²SCAN+U+rVV10's least direct gap is forbidden or nearly so: its Kane energy 2|p|²/m is under 0.01 eV. No transition at that point up to 3.0 eV higher has a mean Kane energy of 1 eV.", "Some polarisation reaches 1 per μm at 2.76 eV, but from 3.10 to 3.62 eV none does, and only at 3.78 eV do they all. The first polarisation lies at 6° from b and the last at 38° from a, 78° apart. In between, the strongest absorption falls back to 0.08 per μm, at 3.58 eV.", "Up to 10 eV, the mean ε₂, smoothed by 0.1 eV, has 6 peaks, of which the lowest in energy and the most prominent are 0.29 at 2.9 eV, 1.8 at 3.9 eV, 3.6 at 6.5 eV and 3.5 at 7.8 eV.", "The mean index rises by 0.0592 from 656 to 486 nm, for an Abbe number of 16.1, which doesn't count, since the crystal absorbs at or near those wavelengths.", "Sunlight (AM1.5G) offers 3.8 mA/cm² above the band gap of 2.72 eV, of which a film 500 nm thick on a mirror, with no reflection at its front, absorbs 2.1. With only the radiative loss of a perfect absorber with that gap, a film's efficiency would be 4.7%.", "A weaker band lies below the main absorption, and the onset at 1 per μm may be either's.", "The remaining notes are on the crystal's structure and ground state.", "The crystal's relaxation began in space group C2/m with 6 atoms in the primitive cell, and didn't keep that symmetry."]}, "run_times": {"this_property": ["HSE06 single point with band energies (12 atoms, 36 k-points, bands at 7 k-points, spin-polarised): 22 s on 16 vCPUs (AMD EPYC).", "r²SCAN+U+rVV10 single point with independent-particle optics (12 atoms, 180 k-points, 90-point k-mesh for the optics, 102 bands, k·p interpolation between the k-points, spin-polarised): 62 s on 16 vCPUs (Intel Xeon).", "r²SCAN+U+rVV10 single point with independent-particle optics (12 atoms, 180 k-points, 1 k-point for the optics, 28 empty bands, spin-polarised): 29 s on 16 vCPUs (AMD EPYC).", "Together these used 30 vCPU-minutes."]}}